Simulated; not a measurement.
{"formula": "V3Co2Pt2", "space_group": "Cmmm", "property": "relaxed structure and formation energy", "method": {"name": "r²SCAN", "program": "dft", "known_error": "On magnetic metals in our tests, it missed measured formation enthalpies by 0.08 eV per atom and volumes by 2% on average. Its competing phases and elements may have used any of our builds. Put on one zero, their energies agreed within 0.13 meV per atom in nine of ten, but about one magnetic run in fifty ended in another state."}, "notes": ["A learned potential took the relaxation's first steps, and DFT finished it. No distortion of lower symmetry was looked for, except any that an order of spins or orbitals brings, so the crystal may be unstable against one.", "The hull is built from a list of measured and predicted phases of these elements, in the same method. Most of those were relaxed by a learned potential and then loosely by DFT, which in a few left the potential's cell as it was.", "In our tests the cohesive energies of 22 transition metals missed by 0.4 eV per atom on average, and a compound carries its elements' errors in proportion.", "The states at the Fermi level are averaged over about 0.1 eV.", "A label such as V1 counts that element's sites, in the structure's order.", "The formation energy is relative to bcc V, ferromagnetic fcc Co (lower in r²SCAN than its usual form) and fcc Pt.", "Our list of phases has no other structure of this formula, so none was compared.", "r²SCAN puts the magnetic metals Cr, Fe and Co too low in energy beside many of their compounds, so one that has been made can seem unstable, most of all where that element is among its competing phases. In our tests, the formation energies of CoSb, Co₂P, Zr₂Co, HfCo₂, FeGe, FeSi and Cr₃Si lay about 0.1 to 0.2 eV per atom above measured ones, but those of Pt's alloys with Cr or Fe (CrPt₃, FePt, FePt₃ and Fe₃Pt) lay about as far below.", "r²SCAN can give a metal moments that are too large, or that the real one lacks, and can choose the wrong order."], "caution": "Some of these results are doubtful; see the notes after them.", "structure": {"cell": {"a": 3.791, "b": 18.216, "c": 2.686}, "sites": [["V", "2a", 0, 0, 0], ["V", "4i", 0, 0.1612, 0], ["Co", "4j", 0, 0.285, 0.5], ["Pt", "4j", 0, 0.4238, 0.5]], "relaxed_in": "r²SCAN", "before_relaxation": {"source": "a calculated one from the Alexandria database", "space_group": "Cmmm", "cell": {"a": 3.753, "b": 18.287, "c": 2.693}, "sites": [["V", "2a", 0, 0, 0], ["V", "4i", 0, 0.1664, 0], ["Co", "4j", 0, 0.2878, 0.5], ["Pt", "4j", 0, 0.4244, 0.5]]}}, "values": {"formation_energy_eV_per_atom": -0.309, "energy_above_hull_meV_per_atom": 123, "cohesive_energy_eV_per_atom": 5.28, "band_gap_eV": 0.0, "states_at_fermi_level_per_eV_per_atom": 0.76, "unenhanced_sommerfeld_coefficient_mJ_per_K2_per_mol_of_atoms": 1.8, "density_g_per_cm3": 11.83, "volume_Å3_per_atom": 13.25, "magnetic_order": "ferrimagnetic", "kind_of_order_is_decided_in_this_method": true, "net_moment_μB_per_formula_unit": 0.19, "formation_energy_with_spin_orbit_eV_per_atom": -0.307, "band_gap_with_spin_orbit_eV": 0.0, "states_at_fermi_level_with_spin_orbit_per_eV_per_atom": 0.78, "dimensions_of_bonding": 3, "is_polar": false, "nearest_neighbours_Å": {"Co–Co": 2.28, "V–Co": 2.52, "Co–Pt": 2.53, "V–V": 2.69}, "neighbours": {"V1": "4 V (2 at 2.69 and 2 at 2.94 Å) and 8 Pt at 2.71 Å [cuboctahedron]", "V2": "6 Co (4 at 2.52 and 2 at 2.62 Å), 3 V (2 at 2.69 and 1 at 2.94 Å) and 4 Pt at 2.79 Å", "Co": "4 Co (2 at 2.28 and 2 at 2.69 Å), 6 V (4 at 2.52 and 2 at 2.62 Å) and 1 Pt at 2.53 Å", "Pt": "1 Co at 2.53 Å, 3 Pt (2 at 2.69 and 1 at 2.78 Å) and 8 V (4 at 2.71 and 4 at 2.79 Å) [cuboctahedron]"}, "lowest_mixture_of_other_formulas": [{"formula": "VPt", "space_group": "Pmma", "share_of_atoms": 0.571, "formation_energy_eV_per_atom": -0.678, "structure_is_from": "the Materials Project"}, {"formula": "VCo", "space_group": "Pm-3m", "share_of_atoms": 0.286, "formation_energy_eV_per_atom": -0.155, "structure_is_from": "the Materials Project"}, {"formula": "Co", "share_of_atoms": 0.143}], "energy_above_that_mixture_meV_per_atom": 123}, "notes_on_the_results": {"notes": ["The values with spin–orbit coupling rest on a further run, with no atom moved and the spins started along c. All the others leave it out. The coupling's change in the states at the Fermi level is only rough, above all near a band's edge, since its tetrahedra aren't corrected for the bands' curvature.", "In its magnetic order, a distortion shifts atoms by up to 0.03 Å, which is averaged out in the structure that is given."]}, "run_times": {"relaxation_and_ground_state": ["The learned potential PET-OMat, first guess at the structure, which DFT may not use (7 atoms): 8 s on 4 vCPUs (AMD EPYC).", "r²SCAN single point (7 atoms, 100 k-points, spin-polarised): 2.9 min on 4 vCPUs (Intel Xeon).", "r²SCAN single point (14 atoms, 288 k-points, spin-polarised, light settings): 3.0 min on 16 vCPUs (AMD EPYC).", "r²SCAN relaxation, 4 runs (spin-polarised): from 12 s (7 atoms, 384 k-points, 6 steps) to 52 s (14 atoms, 200 k-points, 7 steps) on 16 vCPUs, summing to 1.9 min.", "r²SCAN single point, 12 runs (7 atoms, 576 k-points, light settings): from 16 s to 3.0 min (spin-polarised) on 4 vCPUs (Intel Xeon), summing to 11 min.", "r²SCAN single point, 17 runs (spin-polarised): from 10 s (7 atoms, 960 k-points) to 41 s (14 atoms, 288 k-points, light settings) on 16 vCPUs, summing to 6.9 min.", "r²SCAN single point, 3 runs (14 atoms, spin-polarised): from 51 s (288 k-points, light settings) to 62 s (480 k-points) on 4 vCPUs (Intel Xeon), summing to 2.9 min.", "r²SCAN relaxation (14 atoms, 200 k-points, spin-polarised, 6 steps): 89 s on 4 vCPUs (Intel Xeon).", "r²SCAN relaxation, with its SCF unconverged (14 atoms, 200 k-points, spin-polarised): 16 min on 4 vCPUs (Intel Xeon).", "r²SCAN relaxation (14 atoms, 200 k-points, spin-polarised, 9 steps): 35 min on 16 vCPUs (Intel Xeon).", "r²SCAN single point with band energies (14 atoms, 480 k-points, bands at 220 k-points, spin-polarised): 5.8 min on 4 vCPUs (Intel Xeon).", "r²SCAN single point with density of states (14 atoms, 120 k-points, 960-point k-mesh for the density of states, spin-polarised): 2.4 min on 4 vCPUs (Intel Xeon).", "r²SCAN+SOC single point with density of states (14 atoms, 120 k-points, 960-point k-mesh for the density of states): 18 min on 16 vCPUs (Intel Xeon).", "Together these used 20 vCPU-hours."]}}